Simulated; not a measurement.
{"formula": "Rb2Li2SiO4", "space_group": "P-1", "property": "point defect", "of": {"defect": "Rb on Li's site", "site": ["Li", "2i", 0.1971, 0.593, 0.4197]}, "method": {"name": "r²SCAN supercell at one k-point, searched from several starting structures in PBEsol, relaxed in VASP, given its energies by single points in our DFT code, corrected for its size, and set against HSE06's band edges", "program": "VASP 6.6.1 for the supercells' structures, with our DFT code for their energies, our DFT code for the band edges and the permittivity, and pydefect 0.10.1 for the correction", "known_error": "This sort of defect wasn't checked systematically, but donors' levels deeper than 0.1 eV were 0.4 eV from measured ones on average, and anion vacancies' 0.6 eV, and localised holes were up to 0.8 eV too deep; formation energies were 0.5 eV off for Schottky and Frenkel pairs, nearly all in halides, and a like calculation of neutral oxygen vacancies was 0.8 eV off. All those tests but the oxygen vacancies' had VASP's energies for the supercells, and not our DFT code's. The cells weren't relaxed again in our DFT code, which would usually change the energies only slightly. A capture's relaxation and emission peak are more sensitive to that."}, "notes": ["An electron that might trap itself beside it wasn't sought. Only the nearest neighbours are listed, so longer bonds may be left out. HSE06 often makes so wide a gap too narrow, by a few tenths of an eV or, in the widest, by over 2 eV, so levels may lie further from one edge or both than is given, and one just inside the true gap may be missed. The edges' error also passes into the formation energies of charged states, and of those with a shallow or localised carrier.", "The remaining notes are on the crystal's structure and ground state.", "The gap in r²SCAN is typically 20 to 30% too narrow, by our tests."], "caution": "Some of these results are doubtful; see the notes after them.", "values": {"host_band_gap_eV": 5.73, "stable_charges": [1, 0], "transition_levels": [{"charges": "+1/0", "above_valence_band_eV": 1.25, "below_conduction_band_eV": 4.48, "kind": "hole localised at the defect"}], "formation_energy_with_fermi_level_at_valence_band_top_eV": {"+1": 0.67, "0": 1.92}, "formation_energy_with_fermi_level_in_mid_gap_eV": 1.92, "growth_for_these_energies": {"favours_the_defect": "most", "chemical_potentials_from_elements_at_0_K_eV": {"Rb": -1.42, "Li": -2.42}, "in_equilibrium_with": ["solid Rb₃LiSiO₄ (structure by analogy)"]}, "opposite_growth": {"chemical_potentials_from_elements_at_0_K_eV": {"Rb": 0.0, "Li": -0.73}, "in_equilibrium_with": ["solid RbLi₇Si₂O₈ from the Materials Project"], "adds_to_formation_energy_eV": 0.27}, "unpaired_electrons": {"+1": 1, "0": 0}, "capture_of_a_carrier": {"charge_before": 1, "captures": "electron", "zero_phonon_line_eV": 4.48, "relaxation_energy_eV": 1.46, "mean_phonon_energy_meV": 62, "huang_rhys_factor": null, "classical_barrier_to_nonradiative_capture_eV": 1.55, "emission_peak_if_radiative_eV": 3.01, "emission_width_at_300_K_eV": 0.78}}, "structure": {"cell": {"a": 5.458, "b": 5.634, "c": 8.672, "alpha": 83.65, "beta": 74.92, "gamma": 85.94}, "sites": [["Rb", "2i", 0.025, 0.1521, 0.2651], ["Rb", "2i", 0.2911, 0.7256, 0.0205], ["Li", "2i", 0.1971, 0.593, 0.4197], ["Li", "2i", 0.4287, 0.1857, 0.4387], ["Si", "2i", 0.3535, 0.3137, 0.72], ["O", "2i", 0.1398, 0.3581, 0.6128], ["O", "2i", 0.2298, 0.2057, 0.9023], ["O", "2i", 0.4196, 0.8663, 0.3807], ["O", "2i", 0.4994, 0.5598, 0.7191]], "relaxed_in": "r²SCAN", "starting_structure": "a calculated one from the Materials Project"}, "ground_state": {"method": "r²SCAN", "program": "our DFT code", "energy_above_hull_meV_per_atom": 0, "magnetic_order": "none"}, "notes_on_the_results": {"notes": ["Charges from +2 to −2 were calculated, in a supercell of 72 atoms whose images lie 10.3 Å apart. There, at one mean-value k-point, away from Γ, VASP relaxed 17 defect structures with PBEsol, and then, with r²SCAN, the best at each charge that the defect held. A relaxation stops, often at its first step in the second functional, once it is predicted to gain under 4 meV more in the first or 8 meV in the second, and that gain is counted. One that runs out of steps may have up to 50 meV left. The size correction (after Kumagai and Oba) uses a static permittivity of 7.0 to 9.9 by axis. Of two sites it is on the one that is lowest at a charge of 0, by 0.18 eV in PBEsol. Its other charges were started only there, and on another site its levels may differ.", "Aligned by the mean electrostatic potential, HSE06's valence-band top lies 0.81 eV below r²SCAN's, and its conduction-band bottom 0.14 eV above r²SCAN's, whose gap is 4.78 eV with the supercell's settings. Unless it is said below, a deep level stays put while those edges move, so its depth changes by that edge's shift.", "The formation energies and levels are from single points in our DFT code with r²SCAN, at the same k-point, on the structures that VASP relaxed: the perfect cell's and the defect's at charges of +2, +1 and 0, and also as the trapped hole distorts it. The elements' energies are our DFT code's too, as the chemical potentials are. The structures, the spins, the orbitals that decide which states count and the relaxation that follows a capture are VASP's. So are r²SCAN's own gap and band edges above, and the energy by which the perfect crystal traps a carrier, which therefore compares only roughly with the energies here.", "At the level (+1/0) the hole is localised on a pair of O that were 2.67 Å apart. Its energy is taken from the orbital that it empties, in the distorted cell with that orbital filled, since r²SCAN would spread it out, and moves with the valence-band top from r²SCAN to HSE06.", "At a charge of 0, it has 5 O at 2.54 to 2.89 Å, 3 Li at 2.72 to 3.08 Å and 1 Rb at 2.96 Å, where Li had 4 O at 1.93 to 1.99 Å, 1 Li at 2.47 Å and 1 Rb at 3.15 Å, and lies 1.2 Å off the site, and one Rb atom has moved 0.9 Å away from the defect's site. At a charge of +1 the defect has the localised hole. It is shared by two O, which close from 2.67 to 2.39 Å and hold 56% and 32% of its orbital.", "At a charge of +1 the defect can capture an electron from the conduction-band bottom, which frees 4.48 eV. The atoms then move, by 14.4 amu^½ Å in mass-weighted distance, and give 1.46 eV to phonons, so the emission peaks at 3.01 eV. Of that relaxation, 0.51 eV is the correction for the cell's size, mostly for the ions' polarisation beyond it. The motion and its forces are only those within the cell. By the forces that set off that motion, the phonons' mean energy is 62 meV, and so the Huang–Rhys factor is 24. That makes the band 0.71 eV wide at half its height in the cold, and 0.78 eV at 300 K. The two states' parabolas cross 1.5 eV up, which is the classical barrier to capture without light. Any error in HSE06's gap passes into these energies. Stiff modes rule the phonons' mean energy, and far softer ones the atoms' motion, so that Huang–Rhys factor can't be trusted. In our tests in GaN, this method's emission peaks were 0.15 to 0.9 eV too low.", "By this method a hole also traps itself in the perfect crystal, by 0.89 eV, so no more than the rest of its depth binds it to the defect.", "With the Fermi level at the valence-band top, the formation energy is 2.48 eV at a charge of +2. By these runs that charge is never stable, and in a larger cell the defect may not keep it.", "O₂ is taken as no richer than at 1000 K and 1 bar, and all else is at 0 K. The supercell's shape and volume were held, and the strain around this Rb reaches its images, so the formation energies may be too high or too low."]}, "run_times": {"this_property": ["Our DFT code, r²SCAN single point (18 atoms, 36 k-points): 9 s on 4 vCPUs (Intel Xeon).", "Our DFT code, HSE06 single point with band energies (18 atoms, 24 k-points, bands at 1 k-point): 49 s on 16 vCPUs (AMD EPYC).", "Our DFT code, r²SCAN single point with band energies (18 atoms, 84 k-points, bands at 4 k-points): 8 s on 16 vCPUs (Intel Xeon).", "Our DFT code, r²SCAN DFPT Γ-point phonons, permittivity and Born charges with their ground state (18 atoms, 36 k-points, further k-points of its own for the field's response): 1.7 min on 4 vCPUs (Intel Xeon 6975P-C).", "pydefect, finite-size charge corrections, 22 runs: 2 to 5 s each on 4 vCPUs (AMD EPYC), summing to 67 s.", "Our DFT code, r²SCAN single point, 5 runs (72 atoms, 1 k-point): from 43 s (charged cell) to 2.2 min (spin-polarised, charged cell) on 4 vCPUs (Intel Xeon), summing to 5.5 min.", "Our DFT code, r²SCAN single point with band energies (18 atoms, 84 k-points, bands at 14 k-points): 49 s on 4 vCPUs (Intel Xeon).", "Its runs, timed or not, include those on the perfect crystal, and any on an element, but not those behind its hull of competing phases."]}}